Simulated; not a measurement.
{"step": "SiCl* + H* → HCl* + Si*", "face": "Rh(211)", "about": "Part of a network of reactions for the thermal atomic layer deposition of Rh on itself. The slab was cut from the crystal at rev-vdW-DF2's lattice (a = 3.811 Å), and is 8.4 Å thick, with its lowest 50% of atoms held. It has (111) terraces three atoms wide, between (100) steps. In rev-vdW-DF2's tests of this slab with Cl, CO and an adatom, a finer k-mesh than the energies' moved an energy of adsorption by up to 0.02 eV (1.3%), a wider cell (where the site was the same) by 0.006 eV (0.4%), and more held layers by 0.03 eV (1.7%), where the percentages are of those energies' mean size. The clean slab has no moment in rev-vdW-DF2, but r²SCAN+rVV10 has a magnetic state that is 2 meV an atom lower, which isn't used.", "method": "Plane-wave PAW DFT in our DFT code. rev-vdW-DF2 made the structures and vibrations, from starts that learned potentials proposed, and r²SCAN+rVV10, optB88-vdW and RPBE are single points on those structures. optB88-vdW is close kin to rev-vdW-DF2, so their agreement shows little, and RPBE has no dispersion, so it binds large fragments too weakly. A star marks what is adsorbed. Each fragment is alone in its cell on a clean face, where a film that grows is crowded and rough. Energies are electronic, with no zero-point energy unless they say so. The slab is Rh72, with its lowest 36 atoms held, in a cell of 1.07 nm² by 27.5 Å, with a dipole correction. Its k-mesh is 2×2 shifted for structures and 3×3 for energies, which are extrapolated from a Gaussian smearing of 0.2 eV. Each energy had a search for lower electronic states. rev-vdW-DF2's also tested for a magnet, and the other methods have spin only where it found one. Wavenumbers are with the slab held still, so by the reduced mass the stretch of a bond to one of its atoms is too low, by up to about half where that atom is much the lighter. Reactants and products are each at their lowest found, and apart, from runs that aren't among those timed here. Atoms count as bonded within 1.22 times the sum of their covalent radii plus 0.1 Å, and hollows of different stacking aren't told apart.", "search": "The learned potential PET-MAD began 108 scans and 240 guesses with the bonds half made, and refined the lowest. Another learned potential climbed from 32 copies of the lowest tops. DFT tried 2 of the lowest paths, and a lower one may exist. Moves between sites and conformers are taken to be faster than the step. One calculator jumped between all these structures, which is the likely cause of any warning on its trajectory's energy. This is a second and harder search, whose top is given in place of the first one's.", "known_errors": ["Against 15 barriers of small molecules on Ru, Rh, Ir and NiAl, derived from measurements (three are those of functionals that match molecular beams, one of them RPBE), the mean absolute error was 0.41 eV (46% of the mean size) in rev-vdW-DF2, 0.50 (55%) in r²SCAN+rVV10, 0.35 (39%) in optB88-vdW and 0.16 (18%) in RPBE. On average rev-vdW-DF2 put the 7 from the gas 0.56 eV (77%) too low, the 5 splittings on the surface 0.29 eV (31%) too low and the 3 recombinations 0.28 eV (22%) too high. In rev-vdW-DF2, 29 differences between them of over 0.2 eV (0.87 on average) were 58% off, and 86% had the right sign. So rev-vdW-DF2 missed our pass mark (0.2 eV and 25%, with differences under 50% off and 85% right in sign). RPBE met it. Trends between faces are barely tested. No measured case had a halogen, a precursor or a large ligand, or was on Mo or a silicide.", "A random 162 steps were searched again on PET-MAD alone, about three times as hard and from another seed. In rev-vdW-DF2 its top was over 0.1 eV lower (about 14% of a typical barrier) in 24, and that much higher in 11. Only 10 of the lower ones were converged saddles that lead to the products, and those were at most 0.5 eV lower.", "As a test of the program alone, VASP made r²SCAN+rVV10 single points on the same structures for 1099 steps of smaller fragments without spin. Its barriers differed from our DFT code's by a mean 0.004 eV (0.6% of their mean size), and by at most 0.03."], "outcome": "On the lowest proposed path DFT couldn't converge this step's saddle, so the barrier is only an estimate, which may be too high or too low. The top is no stationary point: DFT relaxed it with its reacting coordinates held where PET-MAD's path was highest, and with springs on any other bond within the adsorbate that was about to part. Its distances from the slab were held too, as a first relaxation slid away from that point or was otherwise unsound. ", "in_rev-vdW-DF2": {"apart": {"SiCl*": "Si to 5 Rh", "H*": "H to 2 Rh", "Si*": "Si to 5 Rh"}, "at_the_top": {"bonds_to_the_slab_Å": {"Si1–Rh(s)": [2.28, 2.28, 2.29]}, "own_bonds_Å": {"Cl2–H3": 1.28}, "bader_charge_e": 0.83, "bader_charges_e": {"Si1": 0.84, "Cl2": -0.28, "H3": 0.27}, "work_function_eV": {"clean": 5.15, "with_it": 4.76}, "d_band_centre_of_the_bonded_atoms_when_clean_eV": -1.69, "largest_move_of_a_slab_atom_Å": 0.17, "wavenumbers_cm-1": "246i 240i 6i 1 20 226 233 346 2928", "structure_Å": "Si1 0.00 0.00 1.32; Cl2 0.82 0.44 5.15; H3 0.93 0.44 6.43; Rh(s) -0.70 -0.85 -0.69; Rh(s) 1.91 0.04 0.08; Rh(s) -0.35 1.88 0.08"}}, "notes": ["HCl* has no energy, as it relaxed to Cl* + H*."], "run_times": ["a search for a fragment's poses with the learned potential PET-MAD (74 atoms): 268 s on 16 vCPUs (AMD EPYC).", "a search for a step's saddles with the learned potential PET-MAD (75 atoms): 3,997 s on 16 vCPUs (AMD EPYC).", "rev-vdW-DF2 search for a saddle and its ends in our DFT code, with the learned potential PET-MAD choosing the steps, 2 runs (75 atoms): 2,071 to 6,819 s each on 16 vCPUs (Intel Xeon).", "rev-vdW-DF2 relaxation of a slab in our DFT code (72 atoms): 34 s on 16 vCPUs (AMD EPYC).", "rev-vdW-DF2 single point on a slab in our DFT code, with a search for lower electronic states, 3 runs (72 to 75 atoms): 21 to 307 s each on 16 vCPUs (AMD EPYC).", "r²SCAN+rVV10 single point on a slab in our DFT code, with a search for lower electronic states, 2 runs (72 to 75 atoms): 139 to 495 s each on 16 vCPUs (AMD EPYC, Intel Xeon).", "optB88-vdW single point on a slab in our DFT code, with a search for lower electronic states, 2 runs (72 to 75 atoms): 38 to 120 s each on 16 vCPUs (AMD EPYC).", "RPBE single point on a slab in our DFT code, with a search for lower electronic states, 2 runs (72 to 75 atoms): 29 to 68 s each on 16 vCPUs (AMD EPYC, Intel Xeon).", "searches for saddles and their ends with a learned potential, and not DFT (75 atoms): 20 s on one shared H100.", "rev-vdW-DF2 relaxation of a held top in our DFT code, with the learned potential PET-MAD choosing the steps (75 atoms): 63 s on 16 vCPUs (AMD EPYC).", "rev-vdW-DF2 force constants of an adsorbate by finite differences in our DFT code (75 atoms): 288 s on 16 vCPUs (AMD EPYC)."]}